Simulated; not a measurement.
{"title": "Cl• breaking the last Ge–Si back bond of (*Si)GeCl₃, from the Ge side, on Si₀.₅Ge₀.₅(100)-(2×1), with one Cl on each dimer atom (after 2 Cl₂), at site 5", "sort": "a radical's attack on the last back bond", "process": "chemical etching, by neutral molecules or atoms in a vacuum, with no ions, light or solvent", "equation": "(*Si)GeCl₃ + Cl(g) → *Si• + GeCl₄(g)", "notation": "A star marks an atom that is bound to the rest of the solid, a dot a dangling bond, and (g) one molecule or atom in the gas.", "surface": "Si₀.₅Ge₀.₅(100)-(2×1), with one Cl on each dimer atom. The surface had already been through (*Ge)(*Si)(*SiCl)GeCl + Cl₂(g) → (*Ge)(*Si)GeCl₂ + *SiCl₂. Then came (*Ge)(*Si)GeCl₂ + Cl₂(g) → (*Si)GeCl₃ + *GeCl. Each earlier step gave the lowest such product that a search found, whatever its barrier.", "molecules": ["Cl, chlorine atom"], "series": [{"series": "A radical breaks one of a surface atom's bonds (the surface: Si₀.₅Ge₀.₅(100)-(2×1), with one Cl on each dimer atom; the site: 5; the bond: to *Si (a back bond); the atom's end groups: Cl₃; the atom's bonds to the solid: 1; the atom that the radical attacks: the reacting one; the earlier steps: 2 × Cl₂)", "what_changes": "the etchant", "here": "Cl"}, {"series": "A radical breaks one of a surface atom's bonds (the etchant: Cl; the atom's end groups: Cl₃; the atom's bonds to the solid: 1; the atom that the radical attacks: the reacting one; the earlier steps: 2 × Cl₂; the kind of bond: one to the solid)", "what_changes": "the surface and its site", "here": "Si₀.₅Ge₀.₅(100)-(2×1), with one Cl on each dimer atom; site 5; (*Si)GeCl₃; bond to *Si (a back bond)"}, {"series": "A radical breaks one of a surface atom's bonds (the etchant: Cl; the surface: Si₀.₅Ge₀.₅(100)-(2×1), with one Cl on each dimer atom; the site: 5; the atom's end groups at first: Cl; the atom that the radical attacks: the reacting one; the kind of bond: one to the solid; the earlier steps' gas: Cl₂)", "what_changes": "the number of earlier steps on that atom, and where an atom has unlike bonds the one that breaks", "here": "2, (*Si)GeCl₃, bond to *Si (a back bond)"}, {"series": "A radical breaks one of a surface atom's bonds (the etchant: X; the surface: Si₀.₅Ge₀.₅(100)-(2×1), with one X on each dimer atom; the site: atom 54, (*Si)GeX₃; the bond: to *Si (a back bond); the atom's end groups: X₃; the atom's bonds to the solid: 1; the atom that the radical attacks: the reacting one; the earlier steps: 2 × X₂)", "what_changes": "the halogen X", "here": "Cl"}], "method": {"slab": "The slab was cut from the bulk crystal, with 7 atomic layers and an H-capped back. The lowest 2 layers and their H are held. For this record DFT relaxed all but the 32 held atoms of the slab's 84 (Ge₂₈Si₂₈H₁₆Cl₁₂), in a periodic cell of 11.07 by 11.07 Å at 90° (1.22 nm²) that is 27.5 Å high.", "dft": "Plane-wave PAW DFT, with a cutoff of 510 eV (around which the plane waves fade out), a 2×2 mesh of k-points shifted from Γ by 0.5 and 0.5 of a step, Gaussian smearing of 0.01 eV and a dipole correction. Each gas is one molecule in a box, at the same cutoff. Structures were converged on r²SCAN+rVV10's own forces, to 0.03 eV/Å unless a doubt says otherwise, by our optimiser, in which a learned potential only chooses the next point. Each energy is then a single point with a search for lower electronic states, magnetic ones included. The values in HSE06-D3(BJ), rev-vdW-DF2 and RPBE are such single points on r²SCAN+rVV10's structures, and not those methods' own minima or saddles. RPBE has no dispersion term, so can put a state that dispersion binds, as it does a large adsorbed molecule, far too high.", "search": "Paths were searched with the potential PET-MAD (PET-MAD-S 1.6, learned from r²SCAN without spin), with D3(BJ) added. From 1 choice of reacting atoms it relaxed 94 poses with the bonds half made, tried to climb from 0 of them to saddles, and drove the bonds from 10 other starts, and found 4 paths, repeats included. 4 of the lowest paths were then tried in DFT. The record gives one that runs downhill from the gas if there is one, and otherwise the lowest, preferring those without side reactions. Each saddle has a negative curvature in DFT, and was followed down on both sides. A lower path, or another reaction altogether, may exist. Any barrier between the gas and the path's start wasn't searched for in DFT. Beside those counts, a second search from 20 new starts, with another learned potential, offered DFT two further paths. The path that is given came from it. Paths that begin after some other reaction were refused. The lowest product was also sought by a second search, from new starts. DFT also relaxed an adsorbed form that an earlier search had met on this surface, for this step or another. That gave the adsorbed complex. In a further try DFT led the etchant to the bond along 5 open lines, which PET-MAD had helped to choose. On a line, one of the etchant's atoms was held near points 0.2 Å apart while the rest relaxed roughly, and was then let go. Saddles were sought freely from the humps of any line that ended as asked. Of 5 starts, 5 gave the step's new bonds with no other change, and none took the etchant to another atom or bond. That gave no sound path that is over 0.1 eV lower.", "clusters": "A value “on a cluster” is the slab's in HSE06-D3(BJ), plus the named method's less HSE06-D3(BJ)'s on H12Cl5Ge2Si4, which is cut from each structure around the reacting atoms, with H on its 12 cut bonds. A gas is its own cluster. Those runs are the DFT code's, all-electron and scalar-relativistic, with the functionals in x2c-TZVPPall with added diffuse functions, and with no counterpoise correction. Whatever the cluster leaves out, such as most of a molecule's binding by dispersion, stays the hybrid's. As a test of the cut, the change from r²SCAN+rVV10 to HSE06-D3(BJ) in the barrier differs by 0.04 eV between cluster and slab, or 8% of that value.", "zero_point_terms": "They are harmonic, from the vibrations of 9 atoms at and around the reacting bonds, with all the others held.", "warnings": "The optimiser's points go through the program's interface for dynamics, which can warn of a trajectory's energy whenever the search jumps to an unrelated structure. A real change of electronic state at a given structure shows against its single point, and is then listed as a doubt."}, "known_errors": ["For five abstractions of H from silanes and germane by H or Br atoms in the gas, whose measured activation energies are 0.03 to 0.22 eV, r²SCAN+rVV10 and HSE06-D3(BJ) gave no barrier, and CCSD(T) on r²SCAN+rVV10's paths was 67% too low, so all missed our mark. The highest step of one atom's removal didn't predict the measured activation energies of eight whole etches of Si and SiO₂, and missed our mark. Three of those, all by halogens or their atoms, had a stage for which no path to a stable product was found, and the other five were off by 0.8 eV on average (about 80%).", "In a random 44 steps with a whole barrier, a harder search from another seed moved that by a mean 0.04 eV (3%), and lowered no highest saddle by over 0.05 eV, but in two it found only a barrier 0.3 or 0.5 eV (5 or 48%) higher. Of eight with a partial or stray path, it lowered one by 1.05 eV (75% of those barriers' mean). Of 11 with no barrier, it gave a saddle in one. ", "Energies are electronic ones, extrapolated to no smearing, with no zero-point, thermal or entropy terms and no spin–orbit coupling. They hold for this slab and coverage, and the slab's size wasn't varied for this case.", "A surface that earlier steps prepared may not be in its lowest form. ", "The earlier steps leave the group in a pit, where its neighbours' new atoms can press on it, and its leaving relieves that strain. ", "A radical's barrier depends on the side from which it comes, and even a harder search can miss the best side. "], "doubts": ["Semilocal DFT spreads an unpaired electron too widely, which usually lowers a radical's barriers, and can remove them.", "Spin–orbit coupling is left out. It lowers a free halogen atom more than a bound one, so energies from the gas are too low, slightly for Cl and most for I.", "The alloy is one random arrangement, with each layer half Ge and every dimer Si–Ge, whereas Ge gathers at a real face.", "Some of these results are doubtful; see the notes after them."], "reacting_bonds": {"mechanism_searched": "The radical binds to the reacting Ge atom, and the bond parts. An attack on the bond's other atom is another step.", "site_and_mechanism": "directly", "bonds_to_form": ["Ge54–Cl85"], "bonds_to_break": ["Ge54–Si43"]}, "outcome": "One saddle was found on the path.", "values": [{"quantity": "barrier", "definition": "The energy of the saddle less that of the adsorbed complex. The path itself starts 0.11 eV above the latter, and no barrier between those two was calculated.", "eV": {"r²SCAN+rVV10": 0.48, "HSE06-D3(BJ)": 0.6, "rev-vdW-DF2": 0.35, "RPBE": 0.5, "ωB97M-V on a cluster": 0.57}, "agreement": "The slab's 3 methods with dispersion span 0.25 eV, or 52% of r²SCAN+rVV10's value.", "zero_point_term_to_add_eV": {"r²SCAN+rVV10": -0.01}}, {"quantity": "saddle's energy from the gas", "definition": "The energy of the saddle less that of the reactants apart. It's negative where the saddle lies below the gas's level.", "eV": {"r²SCAN+rVV10": 0.07, "HSE06-D3(BJ)": 0.28, "rev-vdW-DF2": -0.16, "RPBE": 0.33, "ωB97M-V on a cluster": 0.36}, "agreement": "The slab's 3 methods with dispersion disagree on the sign, and span 0.44 eV. RPBE, without dispersion, has the same sign as r²SCAN+rVV10.", "zero_point_term_to_add_eV": {"r²SCAN+rVV10": 0.0}}, {"quantity": "reverse barrier", "definition": "The energy of the saddle less that of the path's end.", "eV": {"r²SCAN+rVV10": 4.07, "HSE06-D3(BJ)": 4.2, "rev-vdW-DF2": 3.71, "RPBE": 5.41, "ωB97M-V on a cluster": 4.27}, "agreement": "The slab's 3 methods with dispersion span 0.49 eV, or 12% of r²SCAN+rVV10's value.", "zero_point_term_to_add_eV": {"r²SCAN+rVV10": -0.02}}, {"quantity": "adsorption energy", "definition": "The energy of the adsorbed complex less that of the reactants apart. It's negative where the gas binds, before it reacts. Only places near the reacting sites were searched.", "eV": {"r²SCAN+rVV10": -0.41, "HSE06-D3(BJ)": -0.32, "rev-vdW-DF2": -0.51, "RPBE": -0.18, "ωB97M-V on a cluster": -0.22}, "agreement": "The slab's 3 methods with dispersion agree on the sign, and span 0.19 eV, or 46% of r²SCAN+rVV10's value. RPBE, without dispersion, has the same sign as r²SCAN+rVV10.", "zero_point_term_to_add_eV": {"r²SCAN+rVV10": 0.01}}, {"quantity": "reaction energy", "definition": "The energy of the products apart less that of the reactants apart. It's negative where the step releases energy. The surface after was relaxed from this path's end, and may not be in its lowest form.", "eV": {"r²SCAN+rVV10": -3.65, "HSE06-D3(BJ)": -3.49, "rev-vdW-DF2": -3.55, "RPBE": -5.28, "ωB97M-V on a cluster": -3.51}, "agreement": "The slab's 3 methods with dispersion agree on the sign, and span 0.16 eV, or 4% of r²SCAN+rVV10's value. RPBE, without dispersion, has the same sign as r²SCAN+rVV10.", "zero_point_term_to_add_eV": {"r²SCAN+rVV10": 0.02}}, {"quantity": "reaction energy before anything leaves", "definition": "The energy of the path's end less that of the reactants apart.", "eV": {"r²SCAN+rVV10": -4.0, "HSE06-D3(BJ)": -3.92, "rev-vdW-DF2": -3.88, "RPBE": -5.08, "ωB97M-V on a cluster": -3.92}, "agreement": "The slab's 3 methods with dispersion agree on the sign, and span 0.12 eV, or 3% of r²SCAN+rVV10's value. RPBE, without dispersion, has the same sign as r²SCAN+rVV10.", "zero_point_term_to_add_eV": {"r²SCAN+rVV10": 0.02}}, {"quantity": "desorption energy of what leaves", "definition": "The energy of the products apart less that of the path's end. It includes the surface's relaxation afterwards, and no barrier to it was searched for.", "eV": {"r²SCAN+rVV10": 0.34, "HSE06-D3(BJ)": 0.44, "rev-vdW-DF2": 0.32, "RPBE": -0.2, "ωB97M-V on a cluster": 0.41}, "agreement": "The slab's 3 methods with dispersion agree on the sign, and span 0.12 eV, or 35% of r²SCAN+rVV10's value. RPBE, without dispersion, has the opposite sign to r²SCAN+rVV10.", "zero_point_term_to_add_eV": {"r²SCAN+rVV10": -0.01}}], "rate_constants": {"about": "log₁₀ of rates in s⁻¹ over one saddle at one site, by harmonic transition-state theory. Each takes its method's energies, and r²SCAN+rVV10's quantum vibrations of the atoms that the zero-point terms cover, with those under 50 cm⁻¹ raised to that. The spread is that of the methods with dispersion. It isn't the whole error, since tunnelling, other paths, anharmonic motion and the other atoms' entropy are left out. None is given where a barrier is too low for the theory, or from a molecule that the method binds by under 3kT. They haven't been checked against measurements, and aren't rates of growth or etching.", "tables": [{"of": "From the gas over the saddle. It's for a free site and an ideal gas at 1 Torr, and holds while adsorbed molecules mostly desorb again. None is given where they would mostly fill the site.", "rates": [{"celsius": 25, "log10_per_second": {"r²SCAN+rVV10": 2.9, "HSE06-D3(BJ)": -0.7, "rev-vdW-DF2": null, "RPBE": -1.5, "ωB97M-V on a cluster": -2.0}}, {"celsius": 250, "log10_per_second": {"r²SCAN+rVV10": 3.5, "HSE06-D3(BJ)": 1.5, "rev-vdW-DF2": null, "RPBE": 1.0, "ωB97M-V on a cluster": 0.7}}, {"celsius": 600, "log10_per_second": {"r²SCAN+rVV10": 3.9, "HSE06-D3(BJ)": 2.7, "rev-vdW-DF2": null, "RPBE": 2.4, "ωB97M-V on a cluster": 2.2}}]}, {"of": "From the adsorbed complex over the saddle. The molecule can desorb instead, so this doesn't rank gases by how readily they react.", "rates": [{"celsius": 25, "log10_per_second": {"r²SCAN+rVV10": 4.3, "HSE06-D3(BJ)": 2.2, "rev-vdW-DF2": 6.5, "RPBE": 3.9, "ωB97M-V on a cluster": 2.7}, "spread_in_decades": 4.3}, {"celsius": 250, "log10_per_second": {"r²SCAN+rVV10": 7.7, "HSE06-D3(BJ)": 6.6, "rev-vdW-DF2": 9.0, "RPBE": 7.5, "ωB97M-V on a cluster": 6.9}, "spread_in_decades": 2.4}, {"celsius": 600, "log10_per_second": {"r²SCAN+rVV10": 9.6, "HSE06-D3(BJ)": 8.9, "rev-vdW-DF2": 10.3, "RPBE": null, "ωB97M-V on a cluster": null}}]}, {"of": "Backwards from the path's end over the saddle. The molecule can desorb instead, so this doesn't rank gases by how readily they react.", "rates": [{"celsius": 25, "log10_per_second": {"r²SCAN+rVV10": -56.5, "HSE06-D3(BJ)": -58.8, "rev-vdW-DF2": -50.5, "RPBE": null, "ωB97M-V on a cluster": -59.9}, "spread_in_decades": 9.4}, {"celsius": 250, "log10_per_second": {"r²SCAN+rVV10": -27.0, "HSE06-D3(BJ)": -28.3, "rev-vdW-DF2": -23.6, "RPBE": null, "ωB97M-V on a cluster": -29.0}, "spread_in_decades": 5.4}, {"celsius": 600, "log10_per_second": {"r²SCAN+rVV10": -11.3, "HSE06-D3(BJ)": -12.1, "rev-vdW-DF2": -9.3, "RPBE": null, "ωB97M-V on a cluster": -12.5}, "spread_in_decades": 3.2}]}]}, "notes": ["A separate search over sites and conformers found no product of this equation alone that lies more than 0.05 eV below this path's."], "states": {"about": "All of these are r²SCAN+rVV10's, unless a key names another method. An atom's number is its place in the cell, and a bonded neighbour is any atom within about 1.3 times the sum of the covalent radii, which at a saddle can be a mere contact. Energies count from the surface before the step, with any arriving gas far away. An imaginary wavenumber is from DFT's curvature along a direction that the optimiser's model gave, so its size is a lower limit. Bader's charges are left out where their basins were doubtful, and on a slab with covalent bonds between like atoms, where their signs can mislead. Löwdin's are on another scale, and are too positive by the electrons that their orbitals miss, as their mean shows. Atoms' moments are Hirshfeld's. A slab's gap and edges are those of the whole thin slab at its k-points, surface states and underside included, so they aren't the material's own. Those points omit Γ, so they can overstate even the slab's gap, and serve only to compare states. Where a molecule has no bound empty level, its LUMO is a state of its box. The dipole is the whole cell's, and is positive where its positive end is on top.", "in_order": [{"state": "the surface before the step", "is": "a minimum", "lengths_Å": {"Ge54–Si43": 2.53}, "bonded_neighbours_Å": {"Si43": "Si51 2.38, Si35 2.43, Si34 2.45, Ge54 2.53", "Ge54": "Cl83 2.17, Cl78 2.18, Cl81 2.19, Si43 2.53"}, "loewdin_charges_e": {"Si43": 0.07, "Ge54": 0.7, "mean of all atoms": 0.04}, "gap_eV": {"r²SCAN+rVV10": 1.55, "HSE06-D3(BJ)": 1.99}, "band_edges_from_the_vacuum_eV": {"r²SCAN+rVV10": {"highest_filled": -6.57, "lowest_empty": -5.02}, "HSE06-D3(BJ)": {"highest_filled": -6.85, "lowest_empty": -4.86}}, "dipole_e_Å": -1.06}, {"state": "the arriving gas", "is": "an atom of Cl", "bonded_neighbours_Å": {"Cl85": "none"}, "loewdin_charges_e": {"Cl85": 0.01, "mean of all atoms": 0.01}, "moments_muB": {"molecule": 1.0, "Cl85": 1.0}}, {"state": "the adsorbed complex", "is": "a minimum off the path, the lowest that was found with the gas whole, which may lie at another site", "energy_eV": -0.41, "lengths_Å": {"Cl85–Cl83": 2.67, "Cl85–Cl82": 3.47}, "bonded_neighbours_Å": {"Cl82": "Si55 2.08", "Cl83": "Ge54 2.23", "Cl85": "none"}, "loewdin_charges_e": {"Cl82": -0.14, "Cl83": -0.09, "Cl85": -0.19, "mean of all atoms": 0.04}, "moments_muB": {"cell": 1.0, "Cl85": 0.75, "Cl83": 0.22}, "gap_eV": {"r²SCAN+rVV10": 0.95, "HSE06-D3(BJ)": 1.59}, "dipole_e_Å": -1.32}, {"state": "the path's start", "is": "a minimum", "energy_eV": -0.3, "lengths_Å": {"Ge54–Cl85": 4.31, "Ge54–Si43": 2.52}}, {"state": "the saddle", "is": "a saddle", "energy_eV": 0.07, "lengths_Å": {"Ge54–Cl85": 2.93, "Ge54–Si43": 2.63}, "angles_deg": {"Si43–Ge54–Cl85": 133}, "imaginary_wavenumber_per_cm": 163, "bonded_neighbours_Å": {"Si43": "Si51 2.37, Si35 2.43, Si34 2.46, Ge54 2.63", "Ge54": "Cl83 2.15, Cl81 2.21, Cl78 2.22, Si43 2.63", "Cl85": "none"}, "loewdin_charges_e": {"Si43": 0.07, "Ge54": 0.75, "Cl85": -0.26, "mean of all atoms": 0.04}, "moments_muB": {"cell": 1.0, "Cl85": 0.54}, "gap_eV": {"r²SCAN+rVV10": 0.13, "HSE06-D3(BJ)": 0.35}, "dipole_e_Å": -1.33}, {"state": "the path's end", "is": "a minimum", "energy_eV": -4.0, "lengths_Å": {"Ge54–Cl85": 2.11, "Ge54–Si43": 6.7}, "bonded_neighbours_Å": {"Si43": "Si51 2.32, Si35 2.33, Si34 2.35", "Ge54": "Cl81 2.11, Cl85 2.11, Cl83 2.12, Cl78 2.12", "Cl85": "Ge54 2.11"}, "loewdin_charges_e": {"Si43": 0.03, "Ge54": 1.04, "Cl85": -0.19, "mean of all atoms": 0.04}, "moments_muB": {"cell": 1.0, "Si43": 0.5}, "gap_eV": {"r²SCAN+rVV10": 0.91, "HSE06-D3(BJ)": 1.22}, "dipole_e_Å": -0.86}, {"state": "the surface after the step", "is": "a minimum", "bonded_neighbours_Å": {"Si43": "Si51 2.32, Si35 2.33, Si34 2.35"}, "loewdin_charges_e": {"Si43": 0.03, "mean of all atoms": 0.04}, "moments_muB": {"cell": 1.0, "Si43": 0.5}, "gap_eV": {"r²SCAN+rVV10": 0.9, "HSE06-D3(BJ)": 1.22}, "band_edges_from_the_vacuum_eV": {"r²SCAN+rVV10": {"highest_filled": -5.88, "lowest_empty": -4.97}, "HSE06-D3(BJ)": {"highest_filled": -6.1, "lowest_empty": -4.88}}, "dipole_e_Å": -0.86}, {"state": "the leaving gas", "is": "a molecule of GeCl₄", "lengths_Å": {"Ge54–Cl85": 2.11}, "bonded_neighbours_Å": {"Ge54": "Cl85 2.11, Cl78 2.11, Cl81 2.11, Cl83 2.12", "Cl85": "Ge54 2.11"}, "loewdin_charges_e": {"Ge54": 1.06, "Cl85": -0.19, "mean of all atoms": 0.06}, "homo_lumo_gap_eV": {"r²SCAN+rVV10": 5.29, "HSE06-D3(BJ)": 6.33}}]}, "structures": {"about": "Positions in Å of the reacting groups and the atoms that hold them, with the vacuum along +z. The minima and saddles are r²SCAN+rVV10's. The slab is periodic in its plane, so two bonded atoms may be printed a cell apart.", "the path's start": "Si34 5.49 8.36 12.78; Si35 2.79 11.01 12.56; Si43 4.17 9.87 14.18; Si51 5.11 11.80 15.19; Ge54 3.65 9.15 16.54; Cl78 5.76 8.66 16.72; Cl81 3.20 11.06 17.52; Cl83 2.88 7.89 18.12; Cl84 2.96 6.87 15.14; Cl85 6.27 10.87 19.50", "the saddle": "Si34 5.49 8.37 12.80; Si35 2.79 11.01 12.58; Si43 4.17 9.88 14.23; Si51 5.10 11.86 15.16; Ge54 3.79 9.33 16.77; Cl78 5.85 8.55 16.44; Cl81 2.86 11.22 17.45; Cl83 2.93 7.89 18.11; Cl84 3.03 7.02 15.04; Cl85 5.28 10.03 19.20", "the path's end": "Si34 5.54 8.33 12.60; Si35 2.75 11.05 12.39; Si43 4.14 9.81 13.78; Si51 4.95 11.49 15.16; Ge54 1.99 9.07 20.08; Cl78 3.28 7.96 18.81; Cl81 2.34 11.14 19.79; Cl83 -0.02 8.61 19.60; Cl84 2.90 7.37 15.26; Cl85 2.37 8.55 22.09"}, "notes_on_the_results": {"doubts": ["The layer is crowded, with a Cl of the reacting atom 3.07 Å from another atom's, and the energies include that strain or its relief.", "Another proposed path, which might be lower, came to nothing in DFT. It reacted in another way first."]}, "run_times": ["search for the lowest product with the learned potential PET-MAD and D3(BJ), 3 runs (82 to 85 atoms): 111 to 253 s each on 16 vCPUs (AMD EPYC, Intel Xeon).", "r²SCAN+rVV10 relaxation, with the learned potential PET-MAD choosing the steps, 13 runs (80 to 85 atoms): 36 to 965 s each on 16 vCPUs (AMD EPYC, AMD EPYC 9755, Intel Xeon).", "r²SCAN+rVV10 single point, with a search for lower electronic states, 16 runs (80 to 85 atoms): 76 to 559 s each on 16 vCPUs (AMD EPYC, AMD EPYC 9755, Intel Xeon, Intel Xeon 6975P-C).", "r²SCAN+rVV10 relaxation of a molecule in the DFT code, with the learned potential PET-MAD choosing the steps, 4 runs (1 to 5 atoms): 10 to 75 s each on 8 vCPUs (AMD EPYC).", "r²SCAN+rVV10 single point of a molecule in the DFT code, with a search for lower electronic states, 4 runs (1 to 5 atoms): 13 to 127 s each on 8 vCPUs (AMD EPYC).", "relaxations with the learned potential PET-MAD and D3(BJ) (84 atoms): 239 s on 8 vCPUs (AMD EPYC).", "search for the step's paths with the learned potential PET-MAD and D3(BJ) (85 atoms): 1,400 s on 16 vCPUs (Intel Xeon).", "starts for a second search with the learned potential PET-MAD and D3(BJ) (85 atoms): 358 s on 8 vCPUs (AMD EPYC).", "searches for saddles and their ends with a learned potential, and not DFT (85 atoms): 194 s on one shared H100.", "single points on a second search's paths with the learned potential PET-MAD and D3(BJ) (85 atoms): 94 s on 4 vCPUs (AMD EPYC).", "r²SCAN+rVV10 search for saddles and their ends in the DFT code, with the learned potential PET-MAD choosing the steps (85 atoms): 9,682 s on 16 vCPUs (AMD EPYC).", "first guesses at the step's saddles with the learned potential PET-MAD and D3(BJ) (85 atoms): 359 s on 16 vCPUs (AMD EPYC).", "relaxations with a learned potential, and not DFT (80 atoms): 10 s on one shared H100.", "checks of the proposed structures with the learned potential PET-MAD and D3(BJ) (85 atoms): 43 s on 8 vCPUs (Intel Xeon).", "rev-vdW-DF2 single point of a molecule in the DFT code, with a search for lower electronic states, 2 runs (1 to 5 atoms): 12 to 102 s each on 8 vCPUs (AMD EPYC).", "RPBE single point of a molecule in the DFT code, with a search for lower electronic states, 2 runs (1 to 5 atoms): 7 to 35 s each on 8 vCPUs (AMD EPYC).", "HSE06-D3(BJ) single point of a molecule in the DFT code, with a search for lower electronic states, 2 runs (1 to 5 atoms): 16 to 33 s each on 8 vCPUs (AMD EPYC).", "rev-vdW-DF2 single point, with a search for lower electronic states (84 atoms): 92 s on 16 vCPUs (Intel Xeon).", "RPBE single point, with a search for lower electronic states (84 atoms): 100 s on 16 vCPUs (Intel Xeon).", "HSE06-D3(BJ) single point, with a search for lower electronic states (84 atoms): 20 s on one H100.", "rev-vdW-DF2 single points on 4 structures in the DFT code, with a search for lower electronic states (85 atoms): 633 s on 16 vCPUs (Intel Xeon 6975P-C).", "RPBE single points on 4 structures in the DFT code, with a search for lower electronic states (85 atoms): 578 s on 16 vCPUs (Intel Xeon 6975P-C).", "HSE06-D3(BJ) single points on 4 structures in the DFT code, with a search for lower electronic states (85 atoms): 80 s on one H100.", "r²SCAN+rVV10 force constants by finite differences in the DFT code, 5 runs (80 to 85 atoms): 686 to 3,429 s each on 16 vCPUs (AMD EPYC, AMD EPYC 9755, Intel Xeon).", "r²SCAN+rVV10 force constants by finite differences in the DFT code, 2 runs (1 to 5 atoms): 77 to 80 s each on 8 vCPUs (AMD EPYC).", "search for open lines to the bond with the learned potential PET-MAD and D3(BJ) (85 atoms): 569 s on 16 vCPUs (Intel Xeon).", "r²SCAN+rVV10 search for a direct attack in the DFT code, with the learned potential PET-MAD choosing the steps, 5 runs (85 atoms): 4,279 to 8,696 s each on 16 vCPUs (AMD EPYC, Intel Xeon).", "single points of a molecule or a capped cluster in HSE06-D3(BJ), ωB97M-V, r²SCAN+rVV10, in a triple-zeta basis, in the DFT code, 7 runs (1 to 23 atoms): 4 to 345 s each on 8 vCPUs (AMD EPYC, AMD EPYC 9755, Intel Xeon)."]}